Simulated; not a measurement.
{"formula": "ScSn", "space_group": "Cmcm", "property": "Mössbauer parameters", "of": {"nucleus": "119Sn"}, "method": {"name": "r²SCAN", "program": "dft", "known_error": "In our tests its isomer shifts missed 27 measured ones by 0.12 mm/s on average, and its splittings were typically a quarter off, and too large for tin(II)."}, "notes": ["The parameters are for atoms at rest. Velocities are for the γ ray of 23.87 keV. The splitting has the sign of eQVzz, for the excited level's tabulated quadrupole moment Q of −132 mb (Stone, IAEA, INDC(NDS)-0833, 2021).", "The isomer shift is against CaSnO₃ or SnO₂, from the density at the nucleus by a straight line that is fitted to the measured shifts of 27 sites. How well it ranks similar crystals hasn't been tested.", "Spin–orbit coupling is left out, which can move the gradients at and beside Sn. In our tests it moved some heavy elements' by next to nothing, and Bi's in Bi₂Se₃ by over half."], "values": {"sites": {"Sn": {"isomer_shift_mm_per_s": 1.9, "quadrupole_splitting_mm_per_s": 1.03, "Vzz_1e21_V_per_m2": -11.9, "asymmetry": 0.57, "Vzz_axis": "along a"}}}, "structure": {"cell": {"a": 4.251, "b": 10.821, "c": 4.129}, "sites": [["Sc", "4c", 0, 0.1292, 0.25], ["Sn", "4c", 0, 0.4004, 0.25]], "relaxed_in": "r²SCAN", "starting_structure": "a calculated one from the Open Quantum Materials Database"}, "ground_state": {"method": "r²SCAN", "program": "dft", "energy_above_hull_meV_per_atom": 35, "magnetic_order": "none"}, "notes_on_the_results": {"notes": ["By Löwdin's projections, Sn's valence shell holds 1.42 s and 3.20 p electrons, of which the p orbital along the axis of Vzz holds 1.19 electrons, and the two across it 1.00 each on average. These counts move charge from anions to cations, so they compare only between sites with like neighbours, and to about 0.03 electron. In our tests an imbalance of under 0.2 electron followed the gradient poorly. In a few test crystals an s electron was worth about +3.6 mm/s of shift, and a p electron −0.4.", "The remaining notes are on the crystal's structure and ground state.", "The crystal lies 35 meV per atom above another structure of this formula, one built by analogy with a form of ScPb, in space group I4_1/amd."]}, "run_times": {"this_property": ["r²SCAN single point with electric field gradients, 2 runs (4 atoms): 16 s (4,000 k-points) and 25 s (10,752 k-points) on 16 vCPUs (Intel Xeon).", "r²SCAN single point (4 atoms, 2,160 k-points): 19 s on 4 vCPUs (AMD EPYC).", "Together these used 12 vCPU-minutes."]}}